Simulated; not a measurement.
{"formula": "CaNi6Si4", "space_group": "P-6m2", "property": "optical response and colour of a metal", "method": {"name": "r²SCAN", "program": "dft", "known_error": "In our tests on 21 metals, its reflectance near 633 nm missed the measured one by 4 percentage points in the median, but by 19 to 28 in copper, TiN and AuAl₂, and in an earlier test by 38 in VN."}, "notes": ["The spectrum is that of independent particles, without local fields or spin–orbit coupling. The free electrons' damping isn't calculated, but taken as 0.1 eV. The transitions between bands are smeared by 0.1 eV, and their lifetimes, which would smooth peaks and dips, are left out.", "A reflectance is a flat surface's at normal incidence, and the colour is that of its mirror reflection in daylight. They and ε are means over polarisations. The film is free-standing and has that mean ε, and the sunlight is AM1.5G. The sphere is far smaller than the wavelength, and a value for a range is a mean over photon energy.", "The lowest plasmon is taken as the first energy at which ε₁ rises through zero with an ε₂ under 2, or under 5 if that zero is sharp. The strongest peak of energy loss can lie far higher. Over 8 eV ε₁ often grazes zero, so the plasmon can be many eV wide, and another zero could have counted. Its energy hasn't been tested against measurement."], "structure": {"cell": {"a": 6.578, "c": 3.66}, "sites": [["Ca", "1a", 0, 0, 0], ["Ni", "3j", 0.5349, 0.4651, 0], ["Ni", "3k", 0.2057, 0.7943, 0.5], ["Si", "1c", "1/3", "2/3", 0], ["Si", "3k", 0.8032, 0.1968, 0.5]], "relaxed_in": "r²SCAN", "starting_structure": "a calculated one from the Alexandria database"}, "values": {"unscreened_plasma_energy_of_free_electrons_eV": 3.35, "least_unscreened_plasma_energy_over_polarisations_eV": 2.96, "polarisation_of_plasmon_and_onset": "along c", "lowest_plasmon_eV": 18.42, "interband_onset_eV": null, "reflectance_percent": {"450 nm": 45, "550 nm": 52, "633 nm": 50, "650 nm": 50}, "permittivity_at_633_nm": {"ε1": 1.2, "ε2": 18}, "interband_ε2": {"0.5 eV": 68, "0.75 eV": 56, "1 eV": 38, "1.25 eV": 21, "1.5 eV": 16, "2 eV": 18, "3 eV": 9.9, "5 eV": 8.3}, "colour_CIELAB": {"L*": 77, "a*": -3, "b*": 7, "C*": 7}, "sunlight_absorbed_by_an_opaque_piece_percent": 43, "daylight_through_a_10_nm_film_percent": 27, "width_of_hyperbolic_range_eV": 0.0, "absorption_of_a_small_sphere_in_water_um2_per_um3": {"400 to 700 nm": 19, "700 to 1350 nm": 6.9}, "mean_interband_ε2_from_800_to_2500_nm": 38}, "ground_state": {"method": "r²SCAN", "program": "dft", "energy_above_hull_meV_per_atom": 3, "magnetic_order": "none"}, "notes_on_the_results": {"notes": ["The free electrons' plasma energy is 3.35 eV (3.0 across c and 4.0 along c). The plasmon is given for light polarised along c, where the crystal conducts best. That polarisation's ε₁ first rises through zero at 1.54 eV, but with an ε₂ of 16 that is too damped to count as a plasmon. The lowest zero that is sharp, or has little loss, is the plasmon at 18.42 eV.", "For light polarised along c, the ε₂ of the transitions between bands is already over 1 at 0.3 eV, the lowest energy that is looked at, so no onset is given. A clear window, in which it stays under 1 just above the plasmon, is looked for only where the plasmon lies under 5 eV.", "At 633 nm, depending on the polarisation, it reflects 52% across c and 47% along c, a contrast of 6 points by the unrounded values.", "The absorption of a small sphere of it in water has no strong, clear peak between 0.5 and 5 eV, but rises to 51 μm² per μm³ by 5 eV. The sphere's plasmon needs ε₁ near −3.5 and a small ε₂.", "From 2.50 eV to 2.93 eV, ε₁ is negative for one polarisation and positive for another, and that is the widest of several such stretches. But to count as hyperbolic it has to be larger in size than ε₂ in both, and no such range is 0.05 eV wide. Within that stretch it comes nearest at 2.78 eV, where ε is −1.1 + 11i across c and 1.2 + 11i along c."]}, "run_times": {"this_property": ["r²SCAN single point with independent-particle optics (11 atoms, 588 k-points, 79 empty bands, k·p interpolation between the k-points): 30 min on 4 vCPUs (AMD EPYC)."]}}